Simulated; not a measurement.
{"formula": "CuInHfTe3", "space_group": "Cmcm", "property": "phonon spectrum", "method": {"name": "harmonic phonons by finite displacements in r²SCAN+rVV10", "program": "Our DFT code for the forces and phonopy 4.13 for the interpolation, with our own scripts for the force constants and sums", "known_error": "In our tests of r²SCAN, 11 of 136 crystals with a measured structure had an imaginary mode, and in 7 crystals whose lowest mode was at 20i to 73i cm⁻¹, VASP's lay within 9 cm⁻¹ of it."}, "notes": ["The force constants are from frozen waves at 6 distinct wavevectors, on a superlattice that is at least 8 Å across. The softest waves were calculated again with more k-points.", "The band gap in r²SCAN+rVV10 is too small for Born charges, so the LO–TO splitting is left out near Γ, and the top of each band of modes may be too low. So may the highest frequency, and any gap between the bands may be too wide or not be real.", "The zone's boundary is listed only where a wave doubles the cell.", "The dispersion's lines are in the reciprocal axes of the conventional cell, and run from Γ up to the wave that doubles the primitive cell. A point with * is interpolated, which is least sure for the lowest branches, and can make a real mode imaginary. On a superlattice under 10 Å across, a low mode with * can be off by half or more, as one was in our test of HfVGe. Without the LO–TO splitting, its longitudinal modes may be too low at ζ = 0, and any interpolated point is less sure.", "A negative frequency is an imaginary one.", "Wavevectors q are in the reciprocal axes of the conventional cell. After ≡ comes the shortest equivalent one.", "The values leave out spin–orbit coupling.", "The remaining notes are on the crystal's structure and ground state.", "r²SCAN+rVV10 puts Cu's and Ag's filled d levels too high, so such a compound's gap is typically 0.6 to 1.1 eV too narrow, and can close.", "With spin–orbit coupling a gap in r²SCAN+rVV10 is usually too narrow, so it needn't be nearer the real one than the gap without."], "caution": "Some of these results are doubtful; see the notes after them.", "values": {"has_imaginary_modes": true, "most_imaginary_frequency_cm-1": -13, "most_imaginary_at": "q = (1, 0, 0) ≡ (0, 1, 0)", "highest_frequency_cm-1": 185, "optical_frequencies_at_gamma_cm-1": [29, 33, 34, 35, 36, 50, 50, 50, 53, 58, 62, 63, 65, 72, 79, 79, 102, 103, 110, 116, 126, 126, 131, 141, 147, 150, 150, 151, 152, 166, 170, 170, 180], "frequencies_at_zone_boundary_cm-1": {"q = (1, 0, 0) ≡ (0, 1, 0)": [-13, 24, 32, 34, 35, 36, 39, 41, 42, 49, 49, 52, 53, 62, 69, 79, 80, 81, 85, 100, 100, 110, 114, 125, 126, 133, 138, 146, 149, 150, 150, 154, 166, 170, 171, 185], "q = (0, 0, 1/2)": [18, 18, 24, 24, 36, 36, 41, 41, 51, 51, 56, 56, 57, 57, 64, 64, 80, 80, 91, 91, 102, 102, 120, 120, 133, 133, 150, 150, 151, 151, 157, 157, 168, 168, 176, 176], "q = (1, 0, 1/2) ≡ (0, 1, 1/2)": [29, 29, 29, 29, 31, 31, 39, 39, 52, 52, 52, 52, 60, 60, 78, 78, 80, 80, 88, 88, 100, 100, 118, 118, 131, 131, 146, 146, 150, 150, 157, 157, 167, 167, 180, 180], "q = (1/2, 1/2, 0)": [29, 36, 38, 38, 42, 44, 45, 56, 58, 59, 65, 67, 68, 70, 83, 84, 94, 111, 111, 112, 114, 118, 123, 125, 129, 132, 135, 137, 144, 150, 152, 153, 164, 166, 172, 175], "q = (1/2, 1/2, 1/2)": [34, 34, 43, 43, 44, 44, 51, 51, 60, 60, 66, 66, 73, 73, 88, 88, 91, 91, 111, 111, 119, 119, 124, 124, 127, 127, 142, 142, 150, 150, 152, 152, 165, 165, 174, 174]}, "dispersion_cm-1": {"(ζ, 0, 0)": {"ζ = 0": [0, 0, 0, 29, 33, 34, 35, 36, 50, 50, 50, 53, 58, 62, 63, 65, 72, 79, 79, 102, 103, 110, 116, 126, 126, 131, 141, 147, 150, 151, 151, 152, 167, 170, 170, 180], "ζ = 1/2*": [32, 32, 38, 38, 41, 46, 49, 55, 56, 56, 64, 64, 68, 78, 81, 83, 94, 110, 110, 113, 115, 117, 123, 125, 129, 132, 135, 138, 144, 152, 152, 152, 164, 167, 172, 175], "ζ = 1": [-13, 24, 32, 34, 35, 36, 39, 41, 42, 49, 49, 52, 53, 62, 69, 79, 80, 81, 85, 100, 100, 110, 114, 125, 126, 133, 138, 146, 149, 150, 150, 154, 166, 170, 171, 185]}, "(0, ζ, 0)": {"ζ = 0": [0, 0, 0, 29, 33, 34, 35, 36, 50, 50, 50, 53, 58, 62, 63, 65, 72, 79, 79, 102, 103, 110, 116, 126, 126, 131, 141, 147, 150, 151, 151, 152, 167, 170, 170, 180], "ζ = 1/2*": [1, 20, 27, 29, 30, 35, 39, 39, 42, 51, 51, 53, 53, 63, 66, 73, 79, 80, 80, 101, 102, 110, 115, 125, 126, 132, 139, 147, 149, 150, 150, 153, 166, 170, 170, 183], "ζ = 1": [-13, 24, 32, 34, 35, 36, 39, 41, 42, 49, 49, 52, 53, 62, 69, 79, 80, 81, 85, 100, 100, 110, 114, 125, 126, 133, 138, 146, 149, 150, 150, 154, 166, 170, 171, 185]}, "(0, 0, ζ)": {"ζ = 0": [0, 0, 0, 29, 33, 34, 35, 36, 50, 50, 50, 53, 58, 62, 63, 65, 72, 79, 79, 102, 103, 110, 116, 126, 126, 131, 141, 147, 150, 151, 151, 152, 167, 170, 170, 180], "ζ = 1/4*": [7, 13, 24, 30, 31, 35, 36, 41, 48, 50, 52, 53, 58, 61, 64, 70, 76, 80, 80, 102, 103, 103, 117, 124, 131, 133, 142, 150, 150, 151, 151, 158, 167, 168, 173, 179], "ζ = 1/2": [18, 18, 24, 24, 36, 36, 41, 41, 51, 51, 56, 56, 57, 57, 64, 64, 80, 80, 91, 91, 102, 102, 120, 120, 133, 133, 150, 150, 151, 151, 157, 157, 168, 168, 176, 176]}}, "density_of_states": {"bin_width_cm-1": 10, "percent_of_modes": [0, 0, 2, 9, 9, 10, 8, 6, 5, 3, 6, 5, 8, 5, 5, 9, 6, 5, 0], "percent_imaginary": "<0.1"}, "mean_frequency_cm-1": null, "zero_point_energy_meV_per_atom": null, "vibrational_entropy_J_per_K_mol_atoms": null, "isochoric_heat_capacity_J_per_K_mol_atoms": null}, "structure": {"cell": {"a": 4.05, "b": 14.933, "c": 10.677}, "sites": [["Cu", "4c", 0, 0.466, 0.25], ["In", "4c", 0, 0.7536, 0.25], ["Hf", "4a", 0, 0, 0], ["Te", "4c", 0, 0.0749, 0.25], ["Te", "8f", 0, 0.3656, 0.0531]], "relaxed_in": "r²SCAN+rVV10", "starting_structure": "a calculated one from the Open Quantum Materials Database"}, "ground_state": {"method": "r²SCAN+rVV10", "program": "our DFT code", "energy_above_hull_meV_per_atom": 70, "magnetic_order": "none"}, "notes_on_the_results": {"notes": ["With so small a gap the electrons are smeared by 0.15 eV, as a metal's are, which can put some of them across it.", "There are imaginary modes at 1 of the 6 wavevectors that were calculated. The lowest calculated mode is 13i cm⁻¹ at the zone-boundary point q = (1, 0, 0) ≡ (0, 1, 0). It has 47% of its kinetic energy on Hf, 32% on Te and 21% on In, and moves the atoms mostly along c. Hf moves furthest. So the crystal would probably distort at 0 K, unless zero-point motion prevents it. Heat can make such a structure stable, which harmonic phonons can't show.", "The sums over the modes don't count as values, since they need every mode to be real. With every imaginary mode taken as a real one of the same size, the sums over the zone give a mean frequency of 97 cm⁻¹, a zero-point energy of 18.1 meV per atom, and at 298 K an entropy of 47.5 and a heat capacity of 24.4 J/(K·mol of atoms)."]}, "run_times": {"this_property": ["Our DFT code, r²SCAN+rVV10 single point, 72 runs: from 22 s (12 atoms, 192 k-points) to 6.7 min (24 atoms, 256 k-points) on 16 vCPUs (Intel Xeon), summing to 2.4 h.", "phonopy, phonon spectrum and thermal properties from given force constants (12 atoms): 2 s on 4 vCPUs (AMD EPYC).", "phonopy, phonon density of states from given force constants (12 atoms): 2 s on 4 vCPUs (AMD EPYC).", "phonopy, phonon dispersion from given force constants (12 atoms): 2 s on 4 vCPUs (AMD EPYC).", "Together these used 39 vCPU-hours."]}}